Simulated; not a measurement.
{"formula": "YMg4", "space_group": "I4/m", "property": "relaxed structure and formation energy", "method": {"name": "r²SCAN", "program": "dft", "known_error": "On alloys and other crystals with few anions or none in our tests, it missed measured formation enthalpies by 0.05 eV per atom and volumes by 1.5% on average. Its competing phases and elements may have used any of our builds. Put on one zero, their energies agreed within 0.13 meV per atom in nine of ten, but about one magnetic run in fifty ended in another state."}, "notes": ["A learned potential took the relaxation's first steps, and DFT finished it. No distortion of lower symmetry was looked for, except any that an order of spins or orbitals brings, so the crystal may be unstable against one.", "The hull is built from a list of measured and predicted phases of these elements, in the same method. Most of those were relaxed by a learned potential and then loosely by DFT, which in a few left the potential's cell as it was.", "In our tests the cohesive energies of 22 transition metals missed by 0.4 eV per atom on average, and a compound carries its elements' errors in proportion.", "The states at the Fermi level are averaged over about 0.1 eV.", "The formation energy is relative to hcp Y (ferromagnetic in r²SCAN, unlike the real metal; the moments lower that metal by about 40 meV per Y atom) and hcp Mg.", "Our list of phases has no other structure of this formula, so none was compared."], "values": {"formation_energy_eV_per_atom": -0.014, "energy_above_hull_meV_per_atom": 69, "cohesive_energy_eV_per_atom": 2.21, "band_gap_eV": 0.0, "states_at_fermi_level_per_eV_per_atom": 0.54, "unenhanced_sommerfeld_coefficient_mJ_per_K2_per_mol_of_atoms": 1.28, "density_g_per_cm3": 2.51, "volume_Å3_per_atom": 24.63, "magnetic_order": "none", "dimensions_of_bonding": 3, "is_polar": false, "nearest_neighbours_Å": {"Mg–Mg": 2.94, "Y–Mg": 3.31}, "neighbours": {"Y": "12 Mg (8 at 3.31 and 4 at 3.34 Å) [cuboctahedron]", "Mg": "9 Mg (7 at 2.94 to 3.25 and 2 at 3.65 Å) and 3 Y (2 at 3.31 and 1 at 3.34 Å) [cuboctahedron]"}, "lowest_mixture_of_other_formulas": [{"formula": "Y2Mg7", "space_group": "Cmcm", "share_of_atoms": 0.9, "formation_energy_eV_per_atom": -0.092, "structure_is_by_analogy": true}, {"formula": "Mg", "share_of_atoms": 0.1}], "energy_above_that_mixture_meV_per_atom": 69}, "structure": {"cell": {"a": 7.026, "c": 4.99}, "sites": [["Y", "2a", 0, 0, 0], ["Mg", "8h", 0.1981, 0.432, 0]], "relaxed_in": "r²SCAN", "before_relaxation": {"source": "a calculated one from the Alexandria database", "space_group": "I4/m", "cell": {"a": 7.059, "c": 4.984}, "sites": [["Y", "2a", 0, 0, 0], ["Mg", "8h", 0.1986, 0.4282, 0]]}}, "notes_on_the_results": {"notes": ["The relaxed crystal is itself among the listed phases, one from Alexandria.", "No lower state came from starting with parallel or opposed spins."]}, "run_times": {"relaxation_and_ground_state": ["The learned potential PET-MAD, first guess at the structure, which DFT may not use (5 atoms): 14 s on 4 vCPUs (Intel Xeon).", "r²SCAN single point, 8 runs: from 5 s (5 atoms, 256 k-points, light settings) to 12 s (5 atoms, 256 k-points, spin-polarised, light settings) on 4 vCPUs, summing to 62 s.", "r²SCAN relaxation (5 atoms, 320 k-points, 5 steps): 6 s on 4 vCPUs (AMD EPYC).", "r²SCAN single point with band energies (5 atoms, 360 k-points, bands at 282 k-points): 16 s on 4 vCPUs (Intel Xeon 6975P-C).", "Together these used 6.5 vCPU-minutes."]}}